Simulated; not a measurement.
{"title": "On β-PbF₂(111), one Pb atom takes 1 PMe₃", "sort": "ligand addition", "process": "A model of a step in thermal atomic layer etching. Materials and reagents are varied systematically, so this pair needn't be a known or workable etch.", "surface": "β-PbF₂(111). The reacting atom is one of the top Pb atoms, chosen for its low coordination. It starts with 7 F as neighbours, of which no F is terminal.", "notation": "Each energy is that of its equation's right side less the left, so it's negative where energy is released. What isn't in square brackets is a gas. PMe₃ is trimethylphosphine.", "series": [{"series": "On fluorides and fluorinated surfaces, a metal atom takes 1 PMe₃", "what_changes": "the surface", "here": "β-PbF₂(111)"}, {"series": "On the (111) face of a fluorite difluoride, a metal atom takes 1 PMe₃", "what_changes": "the compound", "here": "PbF₂"}, {"series": "On β-PbF₂(111), one Pb atom takes 1 of a neutral base", "what_changes": "the ligand", "here": "PMe₃"}, {"series": "On β-PbF₂(111), one Pb atom takes one PMe₃ after another", "what_changes": "their number", "here": 1}], "method": {"slab": "The slab was cut from the crystal, at r²SCAN+rVV10's lattice, as a stoichiometric and nonpolar one whose ending the learned potential PET-MAD chose. Both its sides were relaxed in r²SCAN+rVV10 before its lowest atoms were held. For this record DFT relaxed all but the 18 held atoms of the slab's 81 (Pb₂₇F₅₄), in a periodic cell of 12.50 by 12.50 Å at 60° (1.35 nm²) that is 27.5 Å high.", "dft": "Plane-wave PAW DFT in our DFT code, with a cutoff of 570 eV (around which the plane waves fade out), the Γ point alone, Gaussian smearing of 0.02 eV and a dipole correction. Each gas is one molecule in a box, at the same cutoff. Structures were converged on r²SCAN+rVV10's own forces, to 0.03 eV/Å unless a doubt says otherwise, by our optimiser, in which a learned potential only chooses the next point. Each energy is then a single point with a search for lower electronic states, magnetic ones included. The values in HSE06-D3(BJ), rev-vdW-DF2, RPBE and ωB97M-V are such single points on r²SCAN+rVV10's structures, and not those methods' own minima or saddles. RPBE has no dispersion term, so can put a state that dispersion binds, as it does a large adsorbed molecule, far too high.", "search": "Each changed surface was searched with the potential PET-MAD-S 1.6, learned from r²SCAN without spin, with D3(BJ) added, in 144 to 528 relaxations from random starts, short hot dynamics, ligands placed anew and hops of anions. Only forms in which every ligand is whole and bonded to the reacting atom, and no other metal atom has moved by over 1.6 Å, were counted. Those counts include a deeper search, from new starts and with more moves of anions, for the surface without its Pb atom and 2 F. The vacancy was also searched without the limit on moves, which gained 0.1 eV at most. Molecules' shapes and spins were searched with the learned potential OrbMol-v2. DFT relaxed the lowest one or few of each, and its own lowest is given. A lower form may exist.", "crystal": "The bulk crystal is PbF₂ in the space group Fm-3m, relaxed in r²SCAN+rVV10, with a 6×6×6 mesh of k-points."}, "known_errors": ["This sort of step hasn't been checked against measurements on surfaces.", "A search with twice the effort and another seed led DFT to a form of one of the changed surfaces over 0.1 eV lower in 11 of 46 repeated cases (by up to 1.33 eV). Those repeats were made without any deeper search. On halides, slabs with 1.5 to 2.1 times the atoms changed 12 cases' energies by 0.076 eV on average (2.1% of their mean size), and by at most 0.22. VASP, on the same structures and where it found the same total moments, changed 26 cases' energies by 0.035 eV on average (1.3% of their mean size), and by at most 0.18. A finer k-mesh changed 24 cases' energies by 0.007 eV on average (0.2% of their mean size), and by at most 0.08.", "With two or more ligands on the atom, one search alone can miss a far lower form. ", "Molecules and crystals passed our check of the changes between like cases, against measured or tabulated enthalpies, which include the vibrations that these energies lack. r²SCAN+rVV10's mean errors, with their shares of the enthalpies' mean size, were 0.17 eV (5%) for 19 sublimations of halides, 0.10 eV (9%) for 13 gaseous dimers and adducts, 0.31 eV (33%) for 9 gas reactions that each exchange two to four F for Cl (half of it from InF₃ alone) and 0.33 eV (35%) for 4 reactions that form gaseous acetylacetonates. In the first two groups its values mostly lie above the enthalpies. On r²SCAN+rVV10's structures the four shares were 4, 8, 50 and 52% in HSE06-D3(BJ); 11, 10, 39 and 46% in rev-vdW-DF2; 43, 42, 41 and 53% in RPBE; 4, 5, 35 and 24% in ωB97M-V.", "Energies are electronic ones, extrapolated to no smearing, with no zero-point, thermal or entropy terms and no spin–orbit coupling. They hold for this slab and coverage, and the slab's size wasn't varied for this case.", "These are differences between minima. No barrier was calculated, nor any decomposition of the ligands, and each gas is the one written molecule, though some would condense or form larger ones."], "doubts": ["Some of these results are doubtful; see the notes after them."], "values": [{"quantity": "energy to take up the last ligand", "definition": "[the starting surface] + PMe₃ → [the surface with 1 PMe₃ on its Pb atom]", "eV": {"r²SCAN+rVV10": -0.69, "HSE06-D3(BJ)": -0.84, "rev-vdW-DF2": -0.64, "RPBE": -0.16, "ωB97M-V": -0.62}, "agreement": "The 4 methods with dispersion agree on the sign, and span 0.22 eV, or 32% of r²SCAN+rVV10's value. RPBE, without dispersion, has the same sign as r²SCAN+rVV10."}, {"quantity": "energy for the atom to leave with its ligands", "definition": "[the surface with 1 PMe₃ on its Pb atom] → [the surface without its Pb atom and 2 F] + PbF₂(PMe₃)", "eV": {"r²SCAN+rVV10": 2.48, "HSE06-D3(BJ)": 3.04, "rev-vdW-DF2": 3.06, "RPBE": 2.51, "ωB97M-V": 2.6}, "agreement": "The 4 methods with dispersion agree on the sign, and span 0.58 eV, or 23% of r²SCAN+rVV10's value. RPBE, without dispersion, has the same sign as r²SCAN+rVV10."}, {"quantity": "energy for the atom to leave as its plain halide", "definition": "[the starting surface] → [the surface without its Pb atom and 2 F] + PbF₂", "eV": {"r²SCAN+rVV10": 2.88, "HSE06-D3(BJ)": 3.24, "rev-vdW-DF2": 3.33, "RPBE": 2.96, "ωB97M-V": 2.92}, "agreement": "The 4 methods with dispersion agree on the sign, and span 0.45 eV, or 16% of r²SCAN+rVV10's value. RPBE, without dispersion, has the same sign as r²SCAN+rVV10."}, {"quantity": "energy of the whole removal from this site", "definition": "[the starting surface] + PMe₃ → [the surface without its Pb atom and 2 F] + PbF₂(PMe₃)", "eV": {"r²SCAN+rVV10": 1.79, "HSE06-D3(BJ)": 2.19, "rev-vdW-DF2": 2.41, "RPBE": 2.34, "ωB97M-V": 1.98}, "agreement": "The 4 methods with dispersion agree on the sign, and span 0.62 eV, or 35% of r²SCAN+rVV10's value. RPBE, without dispersion, has the same sign as r²SCAN+rVV10."}, {"quantity": "energy of the whole removal from the bulk crystal", "definition": "[one Pb atom's share of the bulk crystal] + PMe₃ → PbF₂(PMe₃)", "eV": {"r²SCAN+rVV10": 1.52, "HSE06-D3(BJ)": 1.45, "rev-vdW-DF2": 1.39, "RPBE": 0.81, "ωB97M-V": 1.61}, "agreement": "The 4 methods with dispersion agree on the sign, and span 0.22 eV, or 14% of r²SCAN+rVV10's value. RPBE, without dispersion, has the same sign as r²SCAN+rVV10."}], "states": {"about": "All of these are r²SCAN+rVV10's, unless a key names another method. An atom's number is its place in the cell, and a bonded neighbour is any atom within about 1.3 times the sum of the covalent radii. A slab's gap and edges are those of the whole thin slab at its k-points, surface states and underside included, so they aren't the material's own. Where a molecule has no bound empty level, its LUMO is a state of its box. The dipole is the whole cell's, and is positive where its positive end is on top. Numbers differ from state to state. Positions are those of the reacting atom, its ligands and their bonded neighbours, or of the atoms around a vacancy, with the vacuum along +z.", "each": [{"state": "the starting surface", "formula": "Pb₂₇F₅₄", "bonded_neighbours_Å": {"Pb26": "F46 2.46, F64 2.48, F66 2.49, F72 2.50, F51 2.57, F37 2.57, F59 2.57"}, "bonds_that_tie_it_to_the_surface_Å": {"Pb26": [2.46, 2.48, 2.49, 2.5, 2.57, 2.57, 2.57]}, "bader_charges_e": {"Pb26": 1.61}, "gap_eV": {"r²SCAN+rVV10": 4.77, "HSE06-D3(BJ)": 5.63}, "band_edges_from_the_vacuum_eV": {"r²SCAN+rVV10": {"highest_filled": -6.68, "lowest_empty": -1.91}, "HSE06-D3(BJ)": {"highest_filled": -7.22, "lowest_empty": -1.59}}, "dipole_e_Å": 0.02, "positions_Å": "Pb26 4.16 7.22 13.39; F37 2.08 8.42 12.50; F46 4.16 7.21 10.93; F51 6.25 8.42 12.49; F59 4.17 4.81 12.49; F64 4.16 9.62 14.04; F66 2.08 6.01 14.03; F72 6.25 6.01 14.04"}, {"state": "the surface with 1 PMe₃ on its Pb atom", "formula": "Pb₂₇PC₃H₉F₅₄", "bonded_neighbours_Å": {"Pb26": "F64 2.49, F66 2.49, F72 2.51, P82 2.89"}, "bonds_that_tie_it_to_the_surface_Å": {"Pb26": [2.49, 2.49, 2.51]}, "ligands'_bonds_to_metal_atoms_Å": ["PMe₃: P82–Pb26 2.89"], "rise_from_its_starting_place_Å": 0.04, "bader_charges_e": {"Pb26": 1.48, "P82": 1.74, "sum over the ligands": 0.19}, "gap_eV": {"r²SCAN+rVV10": 4.08, "HSE06-D3(BJ)": 4.76}, "band_edges_from_the_vacuum_eV": {"r²SCAN+rVV10": {"highest_filled": -5.36, "lowest_empty": -1.29}, "HSE06-D3(BJ)": {"highest_filled": -5.82, "lowest_empty": -1.06}}, "dipole_e_Å": 0.51, "positions_Å": "Pb26 4.16 7.22 13.43; F64 4.17 9.60 14.15; F66 2.09 6.03 14.15; F72 6.23 6.01 14.15; P82 4.22 7.17 16.31; C83 4.06 5.50 17.03; C84 5.76 7.80 17.05; C85 2.92 8.12 17.16; H86 4.86 4.87 16.63; H87 4.12 5.51 18.12; H88 3.10 5.08 16.72; H89 5.91 8.84 16.73; H90 6.59 7.20 16.67; H91 5.75 7.76 18.14; H92 2.99 8.05 18.25; H93 3.00 9.17 16.86; H94 1.94 7.75 16.85"}, {"state": "PMe₃", "formula": "PC₃H₉", "bader_charges_e": {"P1": 1.6}}, {"state": "the surface without its Pb atom and 2 F", "formula": "Pb₂₆F₅₂", "other_starts_relaxed_by_dft_lie_higher_by_eV": [0.0, 0.25, 0.3, 0.65], "bonded_neighbours_Å": {"F50": "Pb20 2.33, Pb26 2.54, Pb12 2.54", "F45": "Pb12 2.37, Pb16 2.39, Pb5 2.52", "F58": "Pb25 2.28, Pb16 2.54, Pb19 2.54", "F63": "Pb26 2.42, Pb24 2.44", "Pb12": "F45 2.37, F35 2.44, F46 2.49, F50 2.54, F53 2.55, F48 2.58", "Pb26": "F53 2.32, F63 2.42, F42 2.43, F28 2.47, F50 2.54", "Pb16": "F45 2.39, F47 2.47, F58 2.54, F33 2.54, F48 2.55, F57 2.61", "Pb19": "F60 2.29, F57 2.37, F69 2.42, F62 2.50, F67 2.51, F58 2.54"}, "gap_eV": {"r²SCAN+rVV10": 4.49, "HSE06-D3(BJ)": 5.12}, "dipole_e_Å": 0.52, "positions_Å": "Pb12 6.17 8.35 10.04; Pb16 4.12 4.87 10.03; Pb19 6.11 3.58 13.36; Pb26 6.07 10.81 13.14; F45 4.17 7.19 10.60; F50 6.45 8.37 12.56; F58 3.92 4.55 12.54; F63 3.94 10.31 12.09"}, {"state": "PbF₂(PMe₃)", "formula": "PbPC₃H₉F₂", "other_starts_relaxed_by_dft_lie_higher_by_eV": [0.0], "bonded_neighbours_Å": {"Pb1": "F2 2.08, F3 2.10, P4 2.83"}, "bader_charges_e": {"Pb1": 1.25, "F2": -0.75, "F3": -0.75, "P4": 1.74}, "homo_lumo_gap_eV": {"r²SCAN+rVV10": 4.9, "HSE06-D3(BJ)": 5.39}, "positions_Å": "Pb1 10.47 6.41 9.29; F2 11.62 7.82 8.27; F3 10.08 7.67 10.93; P4 8.40 8.17 8.50; C5 7.08 8.27 9.74; C6 9.26 9.77 8.64; C7 7.54 8.27 6.89; H8 7.56 8.27 10.72; H9 6.43 7.39 9.67; H10 6.48 9.17 9.61; H11 8.57 10.60 8.50; H12 9.70 9.81 9.64; H13 10.07 9.80 7.91; H14 8.27 8.31 6.09; H15 6.90 9.16 6.84; H16 6.92 7.38 6.75"}, {"state": "PbF₂", "formula": "PbF₂", "bonded_neighbours_Å": {"Pb1": "F2 2.04, F3 2.04"}, "bader_charges_e": {"Pb1": 1.42, "F3": -0.71}}]}, "notes_on_the_results": {"doubts": ["Against the bulk crystal the vacancy costs 0.27 eV in r²SCAN+rVV10 but 0.74 in HSE06-D3(BJ), so its form may be peculiar to the former."]}, "run_times": ["r²SCAN+rVV10 relaxation in our DFT code, with the learned potential PET-MAD choosing the steps, 11 runs (78 to 94 atoms): 27 to 117 s each on 16 vCPUs (AMD EPYC).", "r²SCAN+rVV10 single point in our DFT code, with a search for lower electronic states, 11 runs (78 to 94 atoms): 44 to 116 s each on 16 vCPUs (AMD EPYC, Intel Xeon, Intel Xeon 6975P-C).", "search for low forms with the learned potential PET-MAD and D3(BJ), 5 runs (78 to 94 atoms): 880 to 4,477 s each on 16 vCPUs (AMD EPYC, Intel Xeon).", "search for low forms with the learned potential PET-MAD and D3(BJ) (81 atoms): 1,565 s on 32 vCPUs (AMD EPYC).", "rev-vdW-DF2 single point in our DFT code, with a search for lower electronic states, 4 runs (78 to 94 atoms): 28 to 57 s each on 16 vCPUs (AMD EPYC, Intel Xeon).", "RPBE single point in our DFT code, with a search for lower electronic states, 4 runs (78 to 94 atoms): 20 to 96 s each on 16 vCPUs (AMD EPYC, Intel Xeon).", "HSE06-D3(BJ) single point in our DFT code, with a search for lower electronic states (81 atoms): 15 s on one H200.", "ωB97M-V single point in our DFT code, with a search for lower electronic states (81 atoms): 24 s on one H200.", "HSE06-D3(BJ) single point in our DFT code, with a search for lower electronic states (94 atoms): 16 s on one H100.", "ωB97M-V single point in our DFT code, with a search for lower electronic states (94 atoms): 30 s on one H100.", "search for a molecule's low forms with the learned potential OrbMol-v2, 3 runs (3 to 16 atoms): 13 to 43 s each on 8 vCPUs (AMD EPYC).", "r²SCAN+rVV10 relaxation of a molecule in our DFT code, with the learned potential OrbMol-v2 choosing the steps, 4 runs (3 to 16 atoms): 17 to 82 s each on 16 vCPUs (AMD EPYC, Intel Xeon).", "r²SCAN+rVV10 single point of a molecule in our DFT code, with a search for lower electronic states, 4 runs (3 to 16 atoms): 38 to 190 s each on 8 vCPUs (AMD EPYC, Intel Xeon).", "rev-vdW-DF2 single point of a molecule in our DFT code, with a search for lower electronic states, 3 runs (3 to 16 atoms): 22 to 112 s each on 8 vCPUs (AMD EPYC, Intel Xeon).", "RPBE single point of a molecule in our DFT code, with a search for lower electronic states, 3 runs (3 to 16 atoms): 12 to 51 s each on 8 vCPUs (AMD EPYC, Intel Xeon).", "HSE06-D3(BJ) single point of a molecule in our DFT code, with a search for lower electronic states, 2 runs (3 to 13 atoms): 27 to 32 s each on 8 vCPUs (AMD EPYC).", "ωB97M-V single point of a molecule in our DFT code, with a search for lower electronic states, 2 runs (3 to 13 atoms): 59 to 83 s each on 8 vCPUs (AMD EPYC).", "HSE06-D3(BJ) single point in our DFT code, with a search for lower electronic states, 2 runs (78 atoms): 215 to 240 s each on 16 vCPUs (AMD EPYC, Intel Xeon).", "ωB97M-V single point in our DFT code, with a search for lower electronic states, 2 runs (78 atoms): 527 to 696 s each on 16 vCPUs (AMD EPYC).", "HSE06-D3(BJ) single point of a molecule in our DFT code, with a search for lower electronic states (16 atoms): 12 s on one H100.", "ωB97M-V single point of a molecule in our DFT code, with a search for lower electronic states (16 atoms): 25 s on one H100.", "r²SCAN+rVV10 single point of the bulk crystal in our DFT code, with a search for lower electronic states (3 atoms): 4 s on 16 vCPUs (AMD EPYC).", "rev-vdW-DF2 single point of the bulk crystal in our DFT code, with a search for lower electronic states (3 atoms): 3 s on 16 vCPUs (AMD EPYC).", "RPBE single point of the bulk crystal in our DFT code, with a search for lower electronic states (3 atoms): 3 s on 16 vCPUs (AMD EPYC).", "HSE06-D3(BJ) single point of the bulk crystal in our DFT code, with a search for lower electronic states (3 atoms): 36 s on 16 vCPUs (AMD EPYC).", "ωB97M-V single point of the bulk crystal in our DFT code, with a search for lower electronic states (3 atoms): 15 s on one H200."]}